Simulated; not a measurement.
{"formula": "K3InF6", "space_group": "Pn-3", "property": "Bader charges", "method": {"name": "r²SCAN, with Bader's analysis of the density", "program": "our DFT code", "known_error": "In our tests on over 100 crystals, our DFT code's and VASP's mean charges of an element differed by 0.01 e in the median, and by about 0.3 e at most, in perchlorates, where our DFT code's match a calculation with all the electrons."}, "notes": ["A Bader charge is not an oxidation state: in a salt it's usually smaller, and in an alloy it also counts how the atoms share the space.", "Our own script averages the atoms' charges, and gives any maximum of the density on a bond between two like atoms of a non-metal or metalloid to those atoms.", "The remaining notes are on the crystal's structure and ground state.", "The gap of a halide in r²SCAN is typically 25 to 35% too narrow, by our tests."], "structure": {"origin_choice": 2, "cell": {"a": 8.966}, "sites": [["K", "2a", 0.25, 0.25, 0.25], ["K", "4b", 0, 0, 0], ["K", "6d", 0.25, 0.75, 0.75], ["In", "4c", 0.5, 0.5, 0.5], ["F", "24h", 0.0389, 0.5499, 0.7769]], "relaxed_in": "r²SCAN", "starting_structure": "a calculated one from the Materials Project"}, "values": {"mean_charges_e": {"K": 0.9, "In": 2.17, "F": -0.81}, "mean_basin_volumes_Å3": {"K": 20.5, "In": 11.1, "F": 17.9}}, "ground_state": {"method": "r²SCAN", "program": "our DFT code", "energy_above_hull_meV_per_atom": 19, "magnetic_order": "none"}, "notes_on_the_results": {"notes": ["The remaining notes are on the crystal's structure and ground state.", "The crystal's relaxation began in space group Fd-3 with 80 atoms in the primitive cell, and ended within 0.03 Å of the higher symmetry of space group Pn-3.", "The crystal lies 19 meV per atom above another structure of this formula, one from OQMD in space group P2_1/c."]}, "run_times": {"this_property": ["Our DFT code, r²SCAN single point with Bader charges (40 atoms, 54 k-points): 18 s on 16 vCPUs (Intel Xeon)."]}}